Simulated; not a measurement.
{"formula": "Tl3MnO6", "space_group": "R-3", "property": "magnetic ground state among collinear orders", "method": {"name": "r²SCAN", "program": "dft", "known_error": "On oxides and halides that come out as metals without a U in our tests, it told rightly whether a magnet has a net moment or is an antiferromagnet in 25 of 44, and gave moments to 32 of 38 that have no magnetic order. Its competing phases and elements may have used any of our builds. Put on one zero, their energies agreed within 0.13 meV per atom in nine of ten, but about one magnetic run in fifty ended in another state."}, "notes": ["The moments are spins alone, and a site's is that within a sphere whose radius is about 0.4 of its atom's shortest bond.", "A label such as Mn1 counts that element's sites, in the structure's order.", "The values with spin–orbit coupling rest on a further run, with no atom moved and the spins started along c. All the others leave it out.", "The polarisation is averaged over about 0.1 eV.", "Moments that are too large can reverse the polarisation's sign, as they do in iron.", "In our tests r²SCAN made most magnetic metals' net moments too large, a few by over half. A weak moment can be several times too large, and even a large one may not be real.", "Without a U, r²SCAN can turn an insulating oxide or halide with moments into a metal."], "caution": "Some of these results are doubtful; see the notes after them.", "structure": {"cell": {"a": 9.23, "c": 11.075}, "sites": [["Tl", "18f", 0.0403, 0.2643, 0.2098], ["Mn", "3a", 0, 0, 0], ["Mn", "3b", 0, 0, 0.5], ["O", "18f", 0.0248, 0.1836, 0.8888], ["O", "18f", 0.0327, 0.1897, 0.4068]], "relaxed_in": "r²SCAN", "starting_structure": "a calculated one from the Alexandria database"}, "values": {"magnetic_order": "ferrimagnetic", "kind_of_order_is_decided_in_this_method": true, "net_moment_μB_per_formula_unit": 0.76, "magnetisation_T": 0.065, "site_moments_μB": {"Mn1": 3.44, "Mn2": -2.46, "O2": 0.05}, "spin_polarisation_at_fermi_level_percent": 72, "with_spin_orbit": {"sizes_of_spin_moments_μB": {"Mn": {"from": 2.46, "to": 3.45}}, "net_spin_moment_μB_per_formula_unit": 0.8}, "without_it_on_the_same_k_points": {"sizes_of_spin_moments_μB": {"Mn": {"from": 2.46, "to": 3.44}}, "net_spin_moment_μB_per_formula_unit": 0.8}, "list_of_orders": [{"order": "the ground state's order (spins opposed in all of the Mn1–Mn2 pairs at 5.55 Å, all at 5.64 Å and none of the Mn1–Mn1 pairs at 6.48 Å)", "energy_meV_per_magnetic_atom": -42}, {"order": "spins opposed in none of the Mn1–Mn2 pairs at 5.55 Å, 2/3 at 5.64 Å and 2/3 of the Mn1–Mn1 pairs at 6.48 Å", "energy_meV_per_magnetic_atom": -26}, {"order": "spins opposed in half of the Mn1–Mn2 pairs at 5.55 Å, half at 5.64 Å and 1/3 of the Mn1–Mn1 pairs at 6.48 Å", "energy_meV_per_magnetic_atom": -24}, {"order": "parallel spins", "energy_meV_per_magnetic_atom": 0}]}, "ground_state": {"method": "r²SCAN", "program": "dft", "energy_above_hull_meV_per_atom": 67}, "notes_on_the_results": {"notes": ["By their coarse meshes of k-points, the list's energies can be several meV off.", "Spins are opposed in all of the Mn1–Mn2 pairs at 5.54 Å and in all at 5.64 Å.", "This is the lowest state found from nine collinear starts. The list's distances and energies, per Mn, are from rougher runs with fewer k-points, on the structure relaxed from parallel spins. With the two compared states relaxed and with the full k-points, this state lies 52 meV per Mn below parallel spins. The list leaves out further states, from −23 up."]}}